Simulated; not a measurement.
{"formula": "C30H24N6", "space_group": "P-1", "property": "relaxed structure and formation energy", "method": {"name": "r²SCAN+rVV10", "program": "dft", "known_error": "On molecular and organic crystals with hydrogen in our tests, none with a Hubbard U, it put 14 formation energies 0.1 eV per atom below their measured enthalpies, and made volumes 5% too small, on average. Its competing phases and elements may have used any of our builds. Put on one zero, their energies agreed within 0.13 meV per atom in nine of ten, but about one magnetic run in fifty ended in another state."}, "notes": ["The hull is built from a list of measured and predicted phases of these elements, in the same method. Most of those were relaxed by a learned potential and then loosely by DFT, which in a few left the potential's cell as it was.", "The formation energy leaves out zero-point energy, which matters with so much hydrogen.", "The cohesive energy is relative to free atoms, and not to free molecules.", "An organic compound can lie far above the hull and still keep, since its bonds change only over high barriers.", "The groups are judged by their atoms' distances, and leave out bonds to metals.", "A label such as C1 counts that element's sites, in the structure's order.", "The formation energy is relative to graphite, H₂ molecules and N₂ molecules.", "Our list of phases has no other structure of this formula, so none was compared."], "caution": "Some of these results are doubtful; see the notes after them.", "structure": {"cell": {"a": 4.908, "b": 10.481, "c": 12.259, "alpha": 81.29, "beta": 83.15, "gamma": 84}, "sites": [["C", "2i", 0.022, 0.3466, 0.1578], ["C", "2i", 0.037, 0.7524, 0.1258], ["C", "2i", 0.0507, 0.675, 0.322], ["C", "2i", 0.0794, 0.2427, 0.7633], ["C", "2i", 0.0849, 0.0307, 0.5247], ["C", "2i", 0.2029, 0.5852, 0.7861], ["C", "2i", 0.2393, 0.0856, 0.5684], ["C", "2i", 0.2388, 0.6193, 0.6695], ["C", "2i", 0.2669, 0.6707, 0.103], ["C", "2i", 0.2479, 0.9457, 0.8486], ["C", "2i", 0.2791, 0.5929, 0.2979], ["C", "2i", 0.3667, 0.4921, 0.8465], ["C", "2i", 0.3967, 0.5878, 0.1874], ["C", "2i", 0.4126, 0.1538, 0.624], ["C", "2i", 0.4166, 0.0624, 0.8233], ["H", "2i", 0.0238, 0.3228, 0.5917], ["H", "2i", 0.0545, 0.1879, 0.9425], ["H", "2i", 0.0381, 0.9724, 0.8836], ["H", "2i", 0.2358, 0.9037, 0.7733], ["H", "2i", 0.3036, 0.4779, 0.9352], ["H", "2i", 0.3558, 0.6707, 0.0176], ["H", "2i", 0.3452, 0.8713, 0.9074], ["H", "2i", 0.3698, 0.5335, 0.3668], ["H", "2i", 0.431, 0.1052, 0.8981], ["H", "2i", 0.4395, 0.2503, 0.578], ["H", "2i", 0.3725, 0.9669, 0.2085], ["H", "2i", 0.3803, 0.8958, 0.3768], ["N", "2i", 0.2046, 0.2903, 0.1112], ["N", "2i", 0.265, 0.6469, 0.5739], ["N", "2i", 0.3081, 0.163, 0.7395]], "relaxed_in": "r²SCAN+rVV10", "before_relaxation": {"source": "a measured one from the Crystallography Open Database", "space_group": "P-1", "cell": {"a": 4.998, "b": 10.802, "c": 12.494, "alpha": 81.28, "beta": 82.87, "gamma": 83.31}, "sites": [["C", "2i", 0.0095, 0.3565, 0.1576], ["C", "2i", 0.0404, 0.7553, 0.1321], ["C", "2i", 0.0584, 0.6816, 0.3231], ["C", "2i", 0.0698, 0.2388, 0.7597], ["C", "2i", 0.0836, 0.0299, 0.5247], ["C", "2i", 0.2169, 0.5775, 0.7866], ["C", "2i", 0.2255, 0.0837, 0.5672], ["C", "2i", 0.2559, 0.6147, 0.6721], ["C", "2i", 0.2659, 0.6745, 0.109], ["C", "2i", 0.2698, 0.9467, 0.8396], ["C", "2i", 0.2821, 0.6, 0.298], ["C", "2i", 0.3719, 0.4862, 0.8436], ["C", "2i", 0.3932, 0.5942, 0.1904], ["C", "2i", 0.3959, 0.1501, 0.6212], ["C", "2i", 0.4119, 0.0645, 0.8162], ["H", "2i", 0.0104, 0.3156, 0.6028], ["H", "2i", 0.0417, 0.1924, 0.9256], ["H", "2i", 0.0854, 0.967, 0.8655], ["H", "2i", 0.2793, 0.9098, 0.7748], ["H", "2i", 0.3155, 0.4727, 0.9196], ["H", "2i", 0.338, 0.673, 0.0351], ["H", "2i", 0.3549, 0.889, 0.8933], ["H", "2i", 0.363, 0.5463, 0.3552], ["H", "2i", 0.4023, 0.0998, 0.8819], ["H", "2i", 0.4041, 0.2329, 0.5831], ["H", "2i", 0.4038, 0.9574, 0.2088], ["H", "2i", 0.4273, 0.8933, 0.3815], ["N", "2i", 0.1898, 0.3042, 0.1113], ["N", "2i", 0.2837, 0.6445, 0.5806], ["N", "2i", 0.2963, 0.1591, 0.7347]]}}, "values": {"formation_energy_eV_per_atom": 0.129, "energy_above_hull_meV_per_atom": 307, "cohesive_energy_eV_per_atom": 5.14, "band_gap_eV": 1.96, "gap_is_direct": false, "least_direct_gap_eV": 2.0, "density_g_per_cm3": 1.26, "volume_Å3_per_atom": 10.27, "magnetic_order": "none", "covalent_groups_of_non_metals_per_formula_unit": {"C30H24N6": 1}, "dimensions_of_bonding": 0, "is_polar": false, "nearest_neighbours_Å": {"C–H": 1.08, "C–N": 1.16, "C–C": 1.21}, "neighbours": {"C1 and C8": "1 N at 1.16 Å and 1 C at 1.41 to 1.42 Å (N–C–C 179°)", "C2, C3, C9, C11 and C12": "1 H at 1.08 to 1.09 Å and 2 C at 1.37 to 1.42 Å (C–C–C 121 to 131°)", "C4": "1 N at 1.36 Å and 2 C at 1.42 Å", "C5": "2 C at 1.21 and 1.35 Å (179° apart)", "C6 and C13": "3 C at 1.38 to 1.42 Å", "C7": "2 C at 1.21 and 1.45 Å (177° apart)", "C10": "3 H at 1.09 Å and 1 C at 1.52 Å", "C14 and C15": "2 H at 1.09 Å (105 to 106° apart), 1 C at 1.45 to 1.52 Å and 1 N at 1.46 Å (C–C–N 113°)", "H1, H2, H3, H4, H5, H6, H7, H8, H9, H10, H11 and H12": "1 C at 1.08 to 1.09 Å", "N1 and N2": "1 C at 1.16 Å", "N3": "3 C (1 at 1.36 and 2 at 1.46 Å)"}, "lowest_mixture_of_other_formulas": [{"formula": "C", "share_of_atoms": 0.475}, {"formula": "NH3", "space_group": "P2_13", "share_of_atoms": 0.4, "formation_energy_eV_per_atom": -0.365, "structure_is_from": "the Materials Project"}, {"formula": "CH4", "space_group": "I-43m", "share_of_atoms": 0.125, "formation_energy_eV_per_atom": -0.258, "structure_is_from": "the Materials Project"}], "energy_above_that_mixture_meV_per_atom": 307}, "measured": ["Measured at 294 K: a = 4.998 Å, b = 10.802 Å, c = 12.494 Å, α = 81.28°, β = 82.87° and γ = 83.31° (Journal of the American Chemical Society, 1999; COD 4116480). The relaxed volume is 6.3% smaller. In the measured cell, the relaxed fractional coordinates put every atom but H within 0.16 Å of its measured place, and every H within 0.32 Å. A measured place of H is often rough, above all where it was found with X-rays, which hardly see H and put it too near the atom that it is bonded to. One C atom's nearest N in the measured crystal lies at 1.14 Å, and in the relaxed one those two lie 1.16 Å apart. Either the calculation or the measurement may be at fault, since published coordinates are often much less sure than the cell."], "notes_on_the_results": {"notes": ["DFT reaches this structure both by itself and after a learned potential has taken the relaxation's first steps. No distortion of lower symmetry was looked for, except any that an order of spins or orbitals brings, so the crystal may be unstable against one.", "Its volume ends 6% smaller than in the measured structure from which it began. The calculation leaves out thermal and zero-point expansion.", "The strongest bonds, judged by their lengths, form separate C₃₀H₂₄N₆ groups, and the shortest contact between those is H–H at 2.32 Å. Between atoms other than H it is C–N at 3.32 Å.", "No moments survive from a start with parallel spins.", "The band gap is indirect, from a point near k = (0.28, 0.06, 0.16) to a point near k = (0.5, 0.23, 0.25). At their nearest, the two edges' k-points lie 0.29 Å⁻¹ apart. The least direct gap lies at a point near k = (0.48, 0.25, 0.2). Here k is in the reciprocal axes of the conventional cell.", "In our tests on crystals of molecules, so narrow a gap in r²SCAN+rVV10 was typically 25 to 40% narrower than HSE06's, which may itself be too narrow."]}, "run_times": {"relaxation_and_ground_state": ["The learned potential PET-MAD, first guess at the structure, which DFT may not use (60 atoms): 40 s on 4 vCPUs (AMD EPYC).", "r²SCAN+rVV10 single point, 2 runs (60 atoms, 16 k-points, spin-polarised): 20 to 25 s each on 16 vCPUs (Intel Xeon).", "r²SCAN+rVV10 relaxation, 4 runs (60 atoms): from 13 s (20 k-points, 2 steps) to 42 s (16 k-points, 13 steps) on 16 vCPUs (Intel Xeon), summing to 1.8 min.", "r²SCAN+rVV10 single point with band energies, 3 runs (60 atoms, 20 k-points): from 15 s (bands at 15 k-points) to 33 s (bands at 76 k-points) on 16 vCPUs (Intel Xeon), summing to 75 s.", "Together these used 64 vCPU-minutes."]}}